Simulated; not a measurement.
{"material": "β-Ga₂O₃/β-AlGaO₃ on β-Al₀.₇₅Ga₁.₂₅O₃(−201)", "family": "junctions of β-Ga₂O₃'s alloys", "design": {"substrate": "beta-Al0.75Ga1.25O3", "face": "-201", "first": "beta-Ga2O3", "second": "beta-AlGaO3"}, "junction": "β-Ga₂O₃/β-AlGaO₃ on β-Al₀.₇₅Ga₁.₂₅O₃(−201)", "structure": "β-gallia", "substrate": "β-Al₀.₇₅Ga₁.₂₅O₃", "face": "(−201)", "method": {"program": "dft", "version": "0.2.0 for most permittivities and relaxations of superlattices", "settings": "PAW at 520 eV. Each layer is relaxed in r²SCAN as a strained bulk crystal. Its band edges are those of a dielectric-dependent hybrid, which is PBE0 with its share of exact exchange set once to the inverse of the layer's electronic permittivity in r²SCAN. r²SCAN adds the shifts from a finer k-mesh and from spin–orbit coupling. The potentials at the atoms of an r²SCAN superlattice line up the two layers, whose middles are held while the interfaces relax, and the barriers are the mean of its two interfaces'."}, "check_against_measurements": {"summary": "The barrier for electrons was compared with 10 measured junctions of β-(Al,Ga)₂O₃ on β-Ga₂O₃ (Bhuiyan et al., 2020, 2021 and 2023; Wakabayashi et al., 2018), each a valence offset from photoemission plus measured gaps, with up to 52% Al, which was rounded to eighths. Its mean error was 0.07 eV in a value and 0.12 eV in a change between two junctions, but nine of the ten come from one laboratory and are uncertain by 0.15 to 0.2 eV, and four are on (100), which isn't offered here since its calculated value depends by up to 0.2 eV on where the alloy's cell is cut. The barrier for holes, on which the type of alignment rests, failed its check, and the face's effect, alloys with In or more Al, other substrates and the gaps are unchecked.", "properties": {"barrier for electrons": {"bar": "met", "least_change_taken_as_resolved": "0.2 eV"}}, "failed": {"barrier for holes": "an error in a change of 0.133 eV, against a bar of 0.06 and 0.125 for predicting no change"}}, "warnings": "An alloy is one small ordered cell, the interfaces are undoped, and the atoms don't vibrate. Whether a layer could be grown, or would relax its strain, separate or take another structure, is untested.", "definitions": "The barrier for electrons is the second layer's conduction edge less the first's, and that for holes is the first's valence edge less the second's. Of the four methods, the last is the result, and the only one that the check against measurements speaks of. The substrate only sets the lattice in the plane. Strain is positive under tension, against a lattice that in an alloy is interpolated linearly between calculated ones.", "barriers_from_the_first_layer_into_the_second_eV": {"r²SCAN": {"electrons": 0.781, "holes": -0.014}, "HSE06": {"electrons": 0.735, "holes": -0.001}, "dielectric-dependent hybrid": {"electrons": 0.859, "holes": 0.207}, "that hybrid with spin–orbit coupling": {"electrons": 0.859, "holes": 0.206}}, "calculated_alignment": "straddling (type I)", "layers": [{"material": "β-Ga₂O₃", "is_an_ordered_model_of_an_alloy": false, "strains_along_the_cell_vectors_in_the_plane_percent": [-1.4, -1.58], "principal_strains_in_the_plane_percent": [-1.58, -1.4], "strain_along_the_growth_percent": 1.17, "mean_bonds_A": {"Ga–O": 1.984, "Ga–O in tetrahedra": 1.837}, "electronic_permittivity_r2scan": 3.75, "share_of_exact_exchange": 0.267, "orbitals_of_the_edges_r2scan": {"valence": {"O 2p": 0.987, "Ga 3d": 0.008}, "conduction": {"O 2s": 0.322, "O 2p": 0.009, "Ga 4s": 0.652, "Ga 4p": 0.017}}, "gap_eV": {"r²SCAN": 3.139, "HSE06": 4.302, "dielectric-dependent hybrid": 5.209, "that hybrid with spin–orbit coupling": 5.21}, "structure_before_relaxing_A": {"symbols": ["O", "O", "O", "O", "O", "O", "O", "O", "O", "O", "O", "O", "Ga", "Ga", "Ga", "Ga", "Ga", "Ga", "Ga", "Ga"], "cell": [[14.530355, 0.0, 0.0], [0.0, 2.991, 0.0], [3.457627, 0.0, 4.73315]], "positions": [[3.264056, 0.0, 1.027094], [10.529234, 1.4955, 1.027094], [12.893525, 0.0, 1.041293], [5.628347, 1.4955, 1.041293], [8.123327, 0.0, 1.254285], [15.388505, 1.4955, 1.254285], [9.864655, 0.0, 3.478865], [2.599477, 1.4955, 3.478865], [5.094457, 0.0, 3.691857], [12.359635, 1.4955, 3.691857], [14.723926, 0.0, 3.706056], [7.458748, 1.4955, 3.706056], [4.961067, 0.0, 0.028399], [12.226244, 1.4955, 0.028399], [13.026915, 0.0, 4.704751], [5.761738, 1.4955, 4.704751], [14.55381, 0.0, 1.822263], [7.288632, 1.4955, 1.822263], [3.434172, 0.0, 2.910887], [10.69935, 1.4955, 2.910887]]}, "structure_after_relaxing_A": {"symbols": ["O", "O", "O", "O", "O", "O", "O", "O", "O", "O", "O", "O", "Ga", "Ga", "Ga", "Ga", "Ga", "Ga", "Ga", "Ga"], "cell": [[14.530355, 0.0, 0.0], [0.0, 2.991, 0.0], [3.385148, 0.0, 4.745493]], "positions": [[3.241927, 0.0, 1.023039], [10.507105, 1.4955, 1.023039], [12.870599, 0.0, 1.058849], [5.605421, 1.4955, 1.058849], [8.100633, 0.0, 1.255758], [15.365811, 1.4955, 1.255758], [9.81487, 0.0, 3.489735], [2.549692, 1.4955, 3.489735], [5.044904, 0.0, 3.686644], [12.310082, 1.4955, 3.686644], [14.673576, 0.0, 3.722454], [7.408399, 1.4955, 3.722454], [4.978464, 0.0, 0.01005], [12.243641, 1.4955, 0.01005], [12.93704, 0.0, 4.735443], [5.671862, 1.4955, 4.735443], [14.509825, 0.0, 1.867754], [7.244648, 1.4955, 1.867754], [3.405678, 0.0, 2.877739], [10.670855, 1.4955, 2.877739]]}}, {"material": "β-AlGaO₃", "is_an_ordered_model_of_an_alloy": true, "strains_along_the_cell_vectors_in_the_plane_percent": [0.47, 0.57], "principal_strains_in_the_plane_percent": [0.47, 0.57], "strain_along_the_growth_percent": -0.47, "mean_bonds_A": {"Al–O": 1.938, "Ga–O in tetrahedra": 1.845}, "electronic_permittivity_r2scan": 3.35, "share_of_exact_exchange": 0.298, "orbitals_of_the_edges_r2scan": {"valence": {"O 2p": 0.98, "Ga 4p": 0.008}, "conduction": {"O 2s": 0.309, "O 2p": 0.057, "Al 3s": 0.202, "Ga 4s": 0.425, "Ga 4p": 0.006}}, "gap_eV": {"r²SCAN": 3.906, "HSE06": 5.036, "dielectric-dependent hybrid": 6.275, "that hybrid with spin–orbit coupling": 6.275}, "structure_before_relaxing_A": {"symbols": ["O", "O", "O", "O", "O", "O", "O", "O", "O", "O", "O", "O", "Al", "Al", "Al", "Al", "Ga", "Ga", "Ga", "Ga"], "cell": [[14.530355, 0.0, 0.0], [0.0, 2.991, 0.0], [3.360468, 0.0, 4.599318]], "positions": [[3.242973, 0.0, 0.998052], [10.508151, 1.4955, 0.998052], [12.87215, 0.0, 1.01185], [5.606972, 1.4955, 1.01185], [8.09758, 0.0, 1.218819], [15.362758, 1.4955, 1.218819], [9.793243, 0.0, 3.380499], [2.528066, 1.4955, 3.380499], [5.018674, 0.0, 3.587468], [12.283851, 1.4955, 3.587468], [14.64785, 0.0, 3.601266], [7.382673, 1.4955, 3.601266], [4.960484, 0.0, 0.027596], [12.225661, 1.4955, 0.027596], [12.93034, 0.0, 4.571722], [5.665162, 1.4955, 4.571722], [14.516404, 0.0, 1.770737], [7.251226, 1.4955, 1.770737], [3.37442, 0.0, 2.82858], [10.639598, 1.4955, 2.82858]]}, "structure_after_relaxing_A": {"symbols": ["O", "O", "O", "O", "O", "O", "O", "O", "O", "O", "O", "O", "Al", "Al", "Al", "Al", "Ga", "Ga", "Ga", "Ga"], "cell": [[14.530355, 0.0, 0.0], [0.0, 2.991, 0.0], [3.405577, 0.0, 4.59195]], "positions": [[3.268785, 0.0, 0.972943], [10.533962, 1.4955, 0.972943], [12.864138, 0.0, 0.967835], [5.598961, 1.4955, 0.967835], [8.156316, 0.0, 1.17697], [15.421494, 1.4955, 1.17697], [9.779616, 0.0, 3.41498], [2.514439, 1.4955, 3.41498], [5.071794, 0.0, 3.624116], [12.336972, 1.4955, 3.624116], [14.667148, 0.0, 3.619007], [7.40197, 1.4955, 3.619007], [4.941636, 0.0, 0.011451], [12.206814, 1.4955, 0.011451], [12.994297, 0.0, 4.580499], [5.729119, 1.4955, 4.580499], [14.522323, 0.0, 1.752957], [7.257146, 1.4955, 1.752957], [3.413609, 0.0, 2.838993], [10.678787, 1.4955, 2.838993]]}}], "superlattice": {"thicknesses_A": {"β-AlGaO₃": 13.8, "β-Ga₂O₃": 14.2}, "atoms_held": [1, 4, 7, 10, 13, 16, 19, 22, 25, 28, 31, 34, 37, 40, 43, 46, 49, 52, 55, 58, 61, 64, 67, 70, 73, 76, 79, 82, 85, 88, 91, 94, 97, 100, 103, 106, 109, 112, 115, 118], "structure_before_relaxing_A": {"symbols": ["O", "O", "O", "O", "O", "O", "O", "O", "O", "O", "O", "O", "O", "O", "O", "O", "O", "O", "O", "O", "O", "O", "O", "O", "O", "O", "O", "O", "O", "O", "O", "O", "O", "O", "O", "O", "Al", "Al", "Al", "Al", "Al", "Al", "Al", "Al", "Al", "Al", "Al", "Al", "Ga", "Ga", "Ga", "Ga", "Ga", "Ga", "Ga", "Ga", "Ga", "Ga", "Ga", "Ga", "O", "O", "O", "O", "O", "O", "O", "O", "O", "O", "O", "O", "O", "O", "O", "O", "O", "O", "O", "O", "O", "O", "O", "O", "O", "O", "O", "O", "O", "O", "O", "O", "O", "O", "O", "O", "Ga", "Ga", "Ga", "Ga", "Ga", "Ga", "Ga", "Ga", "Ga", "Ga", "Ga", "Ga", "Ga", "Ga", "Ga", "Ga", "Ga", "Ga", "Ga", "Ga", "Ga", "Ga", "Ga", "Ga"], "cell": [[14.530355, 0.0, 0.0], [0.0, 2.991, 0.0], [5.84182, 0.0, 28.012329]], "positions": [[3.268785, 0.0, 0.972943], [6.674362, 0.0, 5.564893], [10.079939, 0.0, 10.156843], [10.533962, 1.4955, 0.972943], [13.939539, 1.4955, 5.564893], [2.814761, 1.4955, 10.156843], [12.864138, 0.0, 0.967835], [1.73936, 0.0, 5.559785], [5.144937, 0.0, 10.151735], [5.598961, 1.4955, 0.967835], [9.004538, 1.4955, 5.559785], [12.410115, 1.4955, 10.151735], [8.156316, 0.0, 1.17697], [11.561893, 0.0, 5.76892], [14.96747, 0.0, 10.36087], [0.891139, 1.4955, 1.17697], [4.296716, 1.4955, 5.76892], [7.702293, 1.4955, 10.36087], [9.779616, 0.0, 3.41498], [13.185193, 0.0, 8.00693], [16.59077, 0.0, 12.59888], [2.514439, 1.4955, 3.41498], [5.920016, 1.4955, 8.00693], [9.325593, 1.4955, 12.59888], [5.071794, 0.0, 3.624116], [8.477371, 0.0, 8.216066], [11.882948, 0.0, 12.808016], [12.336972, 1.4955, 3.624116], [15.742549, 1.4955, 8.216066], [4.617771, 1.4955, 12.808016], [14.667148, 0.0, 3.619007], [3.54237, 0.0, 8.210957], [6.947947, 0.0, 12.802907], [7.40197, 1.4955, 3.619007], [10.807547, 1.4955, 8.210957], [14.213124, 1.4955, 12.802907], [4.941636, 0.0, 0.011451], [8.347213, 0.0, 4.603401], [11.75279, 0.0, 9.195351], [12.206814, 1.4955, 0.011451], [1.082036, 1.4955, 4.603401], [4.487613, 1.4955, 9.195351], [12.994297, 0.0, 4.580499], [16.399874, 0.0, 9.172449], [5.275096, 0.0, 13.764399], [5.729119, 1.4955, 4.580499], [9.134696, 1.4955, 9.172449], [12.540273, 1.4955, 13.764399], [14.522323, 0.0, 1.752957], [3.397545, 0.0, 6.344907], [6.803122, 0.0, 10.936857], [7.257146, 1.4955, 1.752957], [10.662723, 1.4955, 6.344907], [14.0683, 1.4955, 10.936857], [3.413609, 0.0, 2.838993], [6.819186, 0.0, 7.430943], [10.224763, 0.0, 12.022893], [10.678787, 1.4955, 2.838993], [14.084364, 1.4955, 7.430943], [2.959586, 1.4955, 12.022893], [13.458658, 0.0, 14.798889], [16.843806, 0.0, 19.544382], [5.698599, 0.0, 24.289875], [6.193481, 1.4955, 14.798889], [9.578629, 1.4955, 19.544382], [12.963777, 1.4955, 24.289875], [8.556975, 0.0, 14.834699], [11.942123, 0.0, 19.580192], [15.327271, 0.0, 24.325685], [15.822152, 1.4955, 14.834699], [4.676945, 1.4955, 19.580192], [8.062093, 1.4955, 24.325685], [3.787009, 0.0, 15.031608], [7.172157, 0.0, 19.777101], [10.557305, 0.0, 24.522594], [11.052187, 1.4955, 15.031608], [14.437335, 1.4955, 19.777101], [17.822483, 1.4955, 24.522594], [5.501246, 0.0, 17.265585], [8.886394, 0.0, 22.011078], [12.271542, 0.0, 26.756571], [12.766423, 1.4955, 17.265585], [16.151571, 1.4955, 22.011078], [19.536719, 1.4955, 26.756571], [15.261635, 0.0, 17.462494], [18.646783, 0.0, 22.207987], [7.501576, 0.0, 26.95348], [7.996458, 1.4955, 17.462494], [11.381606, 1.4955, 22.207987], [14.766754, 1.4955, 26.95348], [10.359952, 0.0, 17.498304], [13.7451, 0.0, 22.243797], [17.130248, 0.0, 26.98929], [17.62513, 1.4955, 17.498304], [6.479923, 1.4955, 22.243797], [9.865071, 1.4955, 26.98929], [15.195195, 0.0, 13.7859], [4.049988, 0.0, 18.531393], [7.435136, 0.0, 23.276886], [7.930017, 1.4955, 13.7859], [11.315165, 1.4955, 18.531393], [14.700313, 1.4955, 23.276886], [8.623416, 0.0, 18.511293], [12.008564, 0.0, 23.256786], [15.393712, 0.0, 28.002279], [15.888593, 1.4955, 18.511293], [19.273741, 1.4955, 23.256786], [8.128534, 1.4955, 28.002279], [10.196201, 0.0, 15.643604], [13.581349, 0.0, 20.389097], [16.966497, 0.0, 25.13459], [17.461379, 1.4955, 15.643604], [6.316172, 1.4955, 20.389097], [9.70132, 1.4955, 25.13459], [13.622409, 0.0, 16.653589], [17.007557, 0.0, 21.399082], [5.86235, 0.0, 26.144575], [6.357231, 1.4955, 16.653589], [9.742379, 1.4955, 21.399082], [13.127527, 1.4955, 26.144575]]}, "structure_after_relaxing_A": {"symbols": ["O", "O", "O", "O", "O", "O", "O", "O", "O", "O", "O", "O", "O", "O", "O", "O", "O", "O", "O", "O", "O", "O", "O", "O", "O", "O", "O", "O", "O", "O", "O", "O", "O", "O", "O", "O", "Al", "Al", "Al", "Al", "Al", "Al", "Al", "Al", "Al", "Al", "Al", "Al", "Ga", "Ga", "Ga", "Ga", "Ga", "Ga", "Ga", "Ga", "Ga", "Ga", "Ga", "Ga", "O", "O", "O", "O", "O", "O", "O", "O", "O", "O", "O", "O", "O", "O", "O", "O", "O", "O", "O", "O", "O", "O", "O", "O", "O", "O", "O", "O", "O", "O", "O", "O", "O", "O", "O", "O", "Ga", "Ga", "Ga", "Ga", "Ga", "Ga", "Ga", "Ga", "Ga", "Ga", "Ga", "Ga", "Ga", "Ga", "Ga", "Ga", "Ga", "Ga", "Ga", "Ga", "Ga", "Ga", "Ga", "Ga"], "cell": [[14.530355, 0.0, 0.0], [0.0, 2.991, 0.0], [5.84182, 0.0, 28.012329]], "positions": [[3.313408, 0.0, 0.962434], [6.674362, 0.0, 5.564893], [10.083178, -0.0, 10.15043], [10.578585, 1.4955, 0.962434], [13.939539, 1.4955, 5.564893], [2.818, 1.4955, 10.15043], [12.87402, -0.0, 0.92879], [1.73936, 0.0, 5.559785], [5.142559, 0.0, 10.155951], [5.608843, 1.4955, 0.92879], [9.004538, 1.4955, 5.559785], [12.407736, 1.4955, 10.155951], [8.117685, -0.0, 1.192498], [11.561893, 0.0, 5.76892], [14.967144, 0.0, 10.368152], [0.852508, 1.4955, 1.192498], [4.296716, 1.4955, 5.76892], [7.701967, 1.4955, 10.368152], [9.779942, -0.0, 3.407698], [13.185193, 0.0, 8.00693], [16.629401, 0.0, 12.583352], [2.514765, 1.4955, 3.407698], [5.920016, 1.4955, 8.00693], [9.364224, 1.4955, 12.583352], [5.074173, -0.0, 3.619899], [8.477371, 0.0, 8.216066], [11.873066, 0.0, 12.84706], [12.33935, 1.4955, 3.619899], [15.742549, 1.4955, 8.216066], [4.607889, 1.4955, 12.84706], [14.663909, 0.0, 3.62542], [3.54237, 0.0, 8.210957], [6.903323, -0.0, 12.813416], [7.398731, 1.4955, 3.62542], [10.807547, 1.4955, 8.210957], [14.168501, 1.4955, 12.813416], [4.970053, -0.0, -0.033701], [8.347213, 0.0, 4.603401], [11.753381, -0.0, 9.19323], [12.235231, 1.4955, -0.033701], [1.082035, 1.4955, 4.603401], [4.488203, 1.4955, 9.19323], [12.993706, 0.0, 4.58262], [16.399873, 0.0, 9.172449], [5.246678, 0.0, 13.809551], [5.728528, 1.4955, 4.58262], [9.134696, 1.4955, 9.172449], [12.511855, 1.4955, 13.809551], [14.495237, -0.0, 1.764453], [3.397545, 0.0, 6.344907], [6.80053, 0.0, 10.948112], [7.23006, 1.4955, 1.764453], [10.662723, 1.4955, 6.344907], [14.065707, 1.4955, 10.948112], [3.416202, -0.0, 2.827738], [6.819186, 0.0, 7.430943], [10.251849, 0.0, 12.011397], [10.681379, 1.4955, 2.827738], [14.084364, 1.4955, 7.430943], [2.986671, 1.4955, 12.011397], [13.419382, -0.0, 14.808939], [16.843806, 0.0, 19.544382], [5.694844, 0.0, 24.297398], [6.154204, 1.4955, 14.808939], [9.578629, 1.4955, 19.544382], [12.960021, 1.4955, 24.297398], [8.555911, 0.0, 14.866841], [11.942123, 0.0, 19.580192], [15.32899, -0.0, 24.321673], [15.821088, 1.4955, 14.866841], [4.676945, 1.4955, 19.580192], [8.063813, 1.4955, 24.321673], [3.82866, 0.0, 15.018132], [7.172157, 0.0, 19.777101], [10.556494, -0.0, 24.51518], [11.093838, 1.4955, 15.018132], [14.437335, 1.4955, 19.777101], [17.821671, 1.4955, 24.51518], [5.502057, 0.0, 17.272999], [8.886394, 0.0, 22.011078], [12.229891, -0.0, 26.770047], [12.767235, 1.4955, 17.272999], [16.151571, 1.4955, 22.011078], [19.495068, 1.4955, 26.770047], [15.259916, 0.0, 17.466506], [18.646783, 0.0, 22.207987], [7.502641, -0.0, 26.921338], [7.994739, 1.4955, 17.466506], [11.381606, 1.4955, 22.207987], [14.767818, 1.4955, 26.921338], [10.363708, -0.0, 17.490781], [13.7451, 0.0, 22.243797], [17.169524, 0.0, 26.97924], [17.628885, 1.4955, 17.490781], [6.479923, 1.4955, 22.243797], [9.904347, 1.4955, 26.97924], [15.168207, 0.0, 13.829356], [4.049988, 0.0, 18.531393], [7.434109, 0.0, 23.279036], [7.90303, 1.4955, 13.829356], [11.315165, 1.4955, 18.531393], [14.699287, 1.4955, 23.279036], [8.624442, -0.0, 18.509143], [12.008564, 0.0, 23.256786], [15.420699, -0.0, 27.958823], [15.88962, 1.4955, 18.509143], [19.273741, 1.4955, 23.256786], [8.155522, 1.4955, 27.958823], [10.22556, 0.0, 15.631409], [13.581349, 0.0, 20.389097], [16.968358, -0.0, 25.124861], [17.490737, 1.4955, 15.631409], [6.316172, 1.4955, 20.389097], [9.70318, 1.4955, 25.124861], [13.620548, 0.0, 16.663318], [17.007557, 0.0, 21.399082], [5.832992, -0.0, 26.15677], [6.355371, 1.4955, 16.663318], [9.742379, 1.4955, 21.399082], [13.098169, 1.4955, 26.15677]]}}, "run_times": ["r²SCAN relaxation of a strained layer in the DFT code, 2 runs (20 atoms): 29 to 39 s each on 16 vCPUs (AMD EPYC, Intel Xeon).", "r²SCAN bands and permittivity of a strained layer in the DFT code, 2 runs (20 atoms): 46 to 58 s each on 16 vCPUs (AMD EPYC, Intel Xeon).", "r²SCAN, HSE06, dielectric-dependent hybrid and spin–orbit levels of a strained layer in the DFT code, 2 runs (20 atoms): 56 to 62 s each on 16 vCPUs (AMD EPYC, Intel Xeon).", "r²SCAN relaxation of the superlattice (120 atoms): 79 s on 16 vCPUs (Intel Xeon)."]}